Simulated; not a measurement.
{"property": "adsorption energy", "adsorbate": "BCl3", "adsorbate_name": "boron trichloride", "adsorbate_formula": "BCl3", "surface": "bare monoclinic ZrO₂(-111)", "series": ["Adsorption of chlorinating gases on bare monoclinic ZrO₂(-111), changing the gas", "Adsorption of compounds of B on bare monoclinic ZrO₂(-111), changing the ligands", "Adsorption of the compounds MCl3 on bare monoclinic ZrO₂(-111), changing the central atom M", "Adsorption of BCl3 on bare oxides, changing the oxide", "Adsorption of BCl3 on monoclinic ZrO₂(-111), changing how the surface is ended"], "definition": "The energy of the slab with one adsorbate, less those of the relaxed clean slab and the free adsorbate, so that a negative one means binding. It has no zero-point, thermal or spin–orbit term.", "method": "Plane-wave PAW DFT, with a dipole correction and Gaussian smearing of 0.01 eV, extrapolated to none. r²SCAN+rVV10 relaxed the slabs at a cutoff of 570 eV with the Γ point. rev-vdW-DF2, RPBE-D3, HSE06-D3 and ωB97M-V are self-consistent single points on those structures, at 510 eV (570 for ωB97M-V). D3 is the dftd3 library's, with zero damping for RPBE and Becke–Johnson damping for HSE06. The free adsorbate is in a box, at Γ. The DFT code's cutoffs are the middle of a smooth edge, and its single points have its search for lower electronic states. The slab's runs have no spin, and that with the adsorbate was tested for a magnetic state.", "slab": "The slab was cut from the bulk crystal, with 3 trilayers, of which the lowest is held. Its back is bare and relaxed. Its cell has 72 O and 36 Zr, and one adsorbate on one side, which is 0.75 per nm².", "search": "The learned potential PET-MAD with D3 and another learned potential proposed poses from 208 starts and 48 further moves. DFT took a few steps in 10 trials, and went on to relax 4. The search was for the whole molecule, and didn't look for its reactions, whose products may lie much lower. Starts were put in contact, so a barrier may lie between the gas and a structure here.", "known_errors": "Against 25 measured energies of small molecules on bare MgO, TiO₂ and ZnO, r²SCAN+rVV10 passed our check. It missed them by 0.12 eV on average (20% of their mean), always binding too strongly, and changes between like cases by 0.08 eV (23%). The other methods' errors in the energies were 9% in rev-vdW-DF2, 17% in RPBE-D3, 24% in HSE06-D3 and 19% in ωB97M-V. None of those adsorbates had B or Cl, so this case counts as unchecked. In 76 adsorptions of molecules on silicon and, less often, its oxide and nitride, mostly weak ones, the mean differences from our values corrected to CCSD(T) were 8% (0.05 eV) for r²SCAN+rVV10, 10% for rev-vdW-DF2, 12% for ωB97M-V, 15% for RPBE-D3 and 17% for HSE06-D3. In 70 random cases, two searches that were at least as thorough as this one differed by over 0.05 eV in five (by up to 1.2 eV, or about 50%), and in a sixth only one of them found a minimum with the molecule whole. So a lower structure is missed in a few per cent or more. In 25 cases, 1.3 to 2 times the area moved the energy by 0.02 eV on average (1%), and 0.19 at most. In 27 cases on nine crystalline faces, a slab half as thick again moved it by 0.01 eV on average (1%) and 0.08 at most, but on rutile TiO₂(110) the thickness moved it by up to 0.3 eV (12%).", "adsorption_energy_eV": {"r²SCAN+rVV10": -2.87, "rev-vdW-DF2": -2.53, "RPBE-D3": -2.24, "HSE06-D3": -3.08, "ωB97M-V": -3.01}, "agreement": "The 5 functionals agree on the sign. They span 0.84 eV, or 29% of r²SCAN+rVV10's value.", "log10_of_the_desorption_rate_per_s": {"about": "Only an estimate, which takes the binding energy for the barrier. Its prefactor of 1e16 per second is assumed, and could be off by two or three powers of ten. Each 0.1 eV of error in the energy is about another, and r²SCAN+rVV10 mostly binds too strongly, so the true rate is probably higher, and may lie outside the range. A reaction may come first.", "150 °C": {"r²SCAN+rVV10": -18, "range_over_the_functionals": [-21, -11]}, "300 °C": {"r²SCAN+rVV10": -9, "range_over_the_functionals": [-11, -4]}}, "in_r²SCAN+rVV10": {"geometry": {"about": "A bond here is a distance within 0.4 Å of the sum of two covalent radii, or 0.3 Å with H.", "binding": "Its B is bonded to 1 O of the surface; 2 of its Cl are each bonded to 1 Zr of the surface.", "bonds_to_the_surface": {"adsorbate B (which had bonds to 3 Cl) to surface O (which had bonds to 2 Zr)": {"ang": [1.37], "bond_index_ICOBI": [1.03]}, "adsorbate Cl (which had bonds to 1 B) to surface Zr (which had bonds to 6 O)": {"ang": [2.7, 2.75], "bond_index_ICOBI": [0.38, 0.37]}}, "height_of_its_lowest_Cl_over_the_outermost_O_ang": 1.26, "its_most_changed_bonds_free_and_adsorbed_ang": {"B–Cl": [[1.739, 2.01], [1.739, 1.95], [1.739, 1.8]]}, "angles_free_and_adsorbed_deg": {"at its bonded B": [[120.0, 120.0, 120.0], [104.5, 106.7, 111.5]]}, "largest_move_in_the_slab_but_for_H_ang": {"O": 0.29}, "shortest_distance_to_its_periodic_images_ang": 9.11}, "parts_of_the_energy_eV": {"straining_the_slab": 1.19, "straining_the_adsorbate": 2.36, "joining_the_two_in_those_shapes": -6.42}, "rVV10's_term_within_the_whole_eV": -0.41, "bader_charges_e": {"net_on_the_adsorbate's_atoms": 0.06, "at_its_closest_bonds_before_and_after": {"adsorbate B (which had bonds to 3 Cl)": [2.12, 2.16], "surface O (which had bonds to 2 Zr)": [-1.21, -1.52], "adsorbate Cl (which had bonds to 1 B)": [-0.71, -0.68], "surface Zr (which had bonds to 6 O)": [2.65, 2.67]}}, "dipole_of_the_free_adsorbate_debye": 0.0, "shift_of_the_vacuum_level_on_adsorption_eV": 0.71, "vibrations": {"about": "Harmonic and unscaled. The slab is fixed but for atoms bonded to the adsorbate (unless 6.5 or more times as heavy as their partner), so some modes are partly the slab's. The zero-point change is with all of it fixed. The adsorbed list has only modes with over 12% of their kinetic energy on the adsorbate. Modes against the surface are rough, and those under 100 cm⁻¹ aren't listed.", "free_per_cm": [956, 953, 471, 455, 254, 254], "adsorbed_per_cm": [1178, 750, 559, 533, 463, 347, 292, 253, 250, 225, 219, 206, 172, 157, 131], "change_of_zero_point_energy_on_adsorption_eV": 0.03}, "other_relaxed_structures": [{"binding": "Its B is bonded to 1 O of the surface; 2 of its Cl are each bonded to 1 Zr of the surface.", "closest_bonds": ["adsorbate B (which had bonds to 3 Cl) to surface O (which had bonds to 2 Zr), 1.38 Å", "adsorbate Cl (which had bonds to 1 B) to surface Zr (which had bonds to 6 O), 2.68 Å"], "energy_from_the_same_zero_eV": -2.75}, {"binding": "Its B is bonded to 1 O of the surface; 3 of its Cl are each bonded to 1 Zr of the surface.", "closest_bonds": ["adsorbate B (which had bonds to 3 Cl) to surface O (which had bonds to 3 Zr), 1.41 Å", "adsorbate Cl (which had bonds to 1 B) to surface Zr (which had bonds to 6 O), 2.72 Å"], "energy_from_the_same_zero_eV": -2.69}, {"binding": "It is split into BCl2 (bonded to the surface's O and Zr) and Cl (bonded to the surface's Zr). Within the adsorbate 1 B–Cl bond opened.", "energy_from_the_same_zero_eV": -2.81}], "structure": {"about": "In Å, from the slab's nearest atom, with z along the outward normal.", "cell_ang": [[11.97, 0.0, 0.0], [-4.981, 11.115, 0.0], [0.0, 0.0, 30.0]], "adsorbate": ["B 0.15 0.49 1.27", "Cl 0.81 -0.59 2.55", "Cl 1.30 2.13 1.24", "Cl -1.63 1.15 1.75"], "nearest_atoms_of_the_slab": ["O 0.00 0.00 0.00", "Zr -1.81 0.87 -0.93", "Zr 1.51 3.00 -1.36", "O 3.53 2.62 -0.70", "O -2.88 2.76 -0.53", "O -0.50 2.43 -1.23", "Zr 1.02 -0.97 -1.59", "O 1.94 1.01 -1.97", "O -2.91 -1.08 -0.58", "O 2.81 -1.01 -0.51", "O 0.38 4.79 -1.08", "O -0.25 -2.55 -1.10", "O -0.79 -0.09 -2.46"]}}, "orbital_levels_from_the_vacuum_eV": {"about": "A thin slab's edges differ from a thick crystal's, and may be those of either face. An empty level within 1.2 eV of the vacuum is left out.", "r²SCAN+rVV10": {"clean_slab_over_the_whole_zone": {"highest_filled": -6.85, "lowest_empty": -2.74}, "free_adsorbate": {"highest_filled": -8.0, "lowest_empty": -2.4}, "with_the_adsorbate_on_the_mesh": {"highest_filled": -7.59, "lowest_empty": -3.41, "shares_of_those_on_the_adsorbate": [0.0, 0.0]}}, "HSE06": {"clean_slab_over_the_whole_zone": {"highest_filled": -7.54, "lowest_empty": -2.34}, "free_adsorbate": {"highest_filled": -8.71, "lowest_empty": -2.19}, "with_the_adsorbate_on_the_mesh": {"highest_filled": -8.29, "lowest_empty": -3.02, "shares_of_those_on_the_adsorbate": [0.01, 0.0]}}}, "runs_below": "They are those on the slab with its adsorbate, and any that ran out of memory. The references' had like inputs, and are left out with their warnings. The first steps were stopped after six on purpose, which the DFT code can call a failure.", "run_times": ["relaxations with a learned potential, and not DFT (112 atoms): 23 s on one shared H100.", "search for poses with the learned potential PET-MAD-S 1.6.0 and D3 (112 atoms): 1,216 s on 16 vCPUs (AMD EPYC).", "r²SCAN+rVV10 first steps from several poses in the DFT code, 3 runs (112 atoms): 200 to 419 s each on 8 vCPUs (AMD EPYC).", "r²SCAN+rVV10 relaxation (112 atoms): 132 s on 8 vCPUs (AMD EPYC).", "r²SCAN+rVV10 forces at displaced structures, for vibrations, in the DFT code (112 atoms): 1,570 s on 8 vCPUs (AMD EPYC).", "r²SCAN+rVV10 single point, 4 runs (112 atoms): 228 to 352 s each on 8 vCPUs (AMD EPYC).", "rev-vdW-DF2 and RPBE single points (112 atoms): 55 s on 8 vCPUs (AMD EPYC).", "HSE06 single point (112 atoms): 19 s on one H200.", "ωB97M-V single point (112 atoms): 36 s on one H200."]}